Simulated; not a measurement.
{"film": "amorphous InGaZnO₄ of low density (4.75 g/cm³)", "defect": "one added H", "method": "Plane-wave PAW DFT in VASP 6.6.1, with the potentials In_d, Ga_d_GW, Zn, O and H, at 450 eV, in a periodic amorphous cell of about 72 metal atoms, made self-consistent at the one k-point (¼, ¼, ¼). Each run begins with a rough one in PBEsol, which in a charged cell gives a BRMIX warning, as it starts from neutral atoms. Every run is a single point at a structure that r²SCAN relaxed in our DFT code, in a cell that a learned potential had quenched. A defect's structure is a minimum from a search about one site. It needn't be the lowest there, nor its charge the stable one. The cell has one defect for about 100 O, and a uniform background cancels any charge. Its O are matched to the perfect film's by the least movement, which also names any vacant site, and a distance from the defect is from the nearest of that site and its H. r²SCAN and LAK are meta-GGAs, and HSE06 is a screened hybrid. A quadrupole coupling, as NMR sees it, is C_Q = eQV_zz/h, where V_zz is the largest principal value in size of the electric field gradient at the nucleus, with the atoms at rest and no spin. η is that tensor's asymmetry, from 0 to 1, and near 1 the sign of C_Q means little. Q is 2.85783 for ²H, −25.58 for ¹⁷O, 772 for ¹¹⁵In, 107 for ⁷¹Ga and 122 for ⁶⁷Zn, in mb (Pyykkö, Mol. Phys. 116, 1328, 2018), the last good to 8%. The cores are frozen, so their polarisation is left out. The atoms described are any H, any hydroxyl's O, the nearest metal to any H on metal and, where electrons are trapped, the nearby metal or pair of metals whose spheres gain most s electrons in r²SCAN. Beside an H, those must also match the metals that hold the electrons in our DFT code. If that leaves no O or no metal, the most changed one is added, which is that within 4 Å whose 1s level the defect moves most, up or down. In, Ga and Zn count as bonded to O within 2.65, 2.35 and 2.5 Å, and to H within 2.45, 2.2 and 2.25, and H to O within 1.3.", "film's_making": "The film is modelled by 8 cubic, periodic and stoichiometric cells of 168 atoms, with no surface and no hydrogen of their own. A learned potential cooled each from a melt, at 10 K/ps from 1,900 to 700 K, in a swollen box that it then released, which left it less dense, with wider voids. r²SCAN relaxed the cells to zero pressure, though a cube keeps a shear stress of about 1 GPa, and aged them: it put a vacancy (neutral, and +2) or a proton at each O, or a hydride beside each metal atom, relaxed, undid that and relaxed again, and kept any form that was over 0.04 eV lower with no O–O or metal–metal bond. A wider search can still find lower ones. A sputtered or ALD film isn't made so, and its structure may differ.", "known_errors": "Against PySCF's r²SCAN with all electrons in 11 small molecules, the gradients at In, Ga and Zn were on average 10 to 12% too small with the usual potentials, and 2 to 4% with semicore ones, which free the next s and p shells. With either they were about 4% too small at O, and 3% too large at H. In four cells of amorphous InGaZnO₄, semicore potentials raised In's by 10%, Ga's by 9% and Zn's by 4%. No value here is corrected for that. In five defects' cells with the usual potentials, a cutoff of 600 eV or four k-points moved an element's in r²SCAN by under 1% on average. No larger cell was tried, and no second code has repeated a film.", "lab_check": "Against seven measured couplings of Zn, Ga and O in crystalline oxides and hydroxides, r²SCAN's median miss was 20%, which misses our bar of 15%, LAK's 20% and HSE06's 18%. r²SCAN's were 20 to 26% too small at three Ga, 43% at the one Zn, and up to 17% too large at three O. With semicore potentials, which we tried afterwards, its median miss was 18%. We found none at In or H, or in a film.", "series": "Quadrupole couplings: added H atoms in amorphous InGaZnO₄ of low density (4.75 g/cm³)", "cell": {"name": "cell 1, site 143", "atoms_with_no_defect": "In24 Ga24 Zn24 O96", "side_Å": 13.92, "film's_density_g/cm³": 4.75}, "charge": "−1", "hydrogen_is": "H on metal", "atoms_within_4_Å_of_the_defect_or_described_below,_by_their_numbers_in_this_cell,_xyz_in_Å": "H 168: 0.00 0.00 0.00; Ga 24: 0.91 1.32 -0.13; In 22: -1.78 0.76 -1.06; O 124: -0.42 2.51 -0.84; O 144: 1.48 1.77 1.57; O 143: -0.86 -0.33 -2.69; O 123: 2.30 1.11 -1.30; O 105: -2.37 1.45 0.89; O 162: -2.93 -0.91 -1.03; O 112: 3.16 -0.81 1.13; Zn 66: -1.45 3.10 0.80; Zn 62: 1.85 1.17 -3.12; In 19: -2.20 -2.08 -2.55", "about_this_form": ["This form came from a search for H on metal, which usually isn't the lowest at this charge: in r²SCAN a hydroxyl beside a metal–metal bond is often lower."], "nuclei": [{"nucleus": "²H of atom 168", "is": "an H on metal", "neighbours_(and_how_many_O_each_metal_has)": "Ga at 1.61 Å (3 O), In at 2.21 Å (5 O); nearest O at 2.68 and 2.79 Å", "C_Q_MHz": {"r²SCAN": 0.059, "LAK": 0.062, "HSE06": 0.06}, "η": {"r²SCAN": 0.36, "LAK": 0.36, "HSE06": 0.37}}, {"nucleus": "¹⁷O of atom 124", "is": "the most changed O within 4 Å", "neighbours_(and_how_many_O_each_metal_has)": "Ga at 1.92 Å (3 O), Zn at 2.03 Å (4 O), In at 2.23 Å (5 O), In at 2.33 Å (5 O)", "from_the_defect_Å": 2.68, "in_the_perfect_film": "Ga at 1.85 Å (4 O), Zn at 2.05 Å (4 O), In at 2.21 Å (5 O), In at 2.47 Å (5 O)", "moved_from_there_Å": 0.08, "in_the_perfect_film_in_r²SCAN": {"C_Q_MHz": -3.19, "η": 0.62}, "C_Q_MHz": {"r²SCAN": -3.18, "LAK": -3.0, "HSE06": -3.33}, "η": {"r²SCAN": 0.65, "LAK": 0.64, "HSE06": 0.62}}, {"nucleus": "⁷¹Ga of atom 24", "is": "the nearest metal to an H on metal", "neighbours": "O at 1.83, 1.85 and 1.92 Å; H at 1.61 Å; nearest metal In at 2.90 Å", "from_the_defect_Å": 1.61, "in_the_perfect_film": "O at 1.82, 1.84, 1.85 and 1.97 Å; nearest metal Ga at 3.03 Å", "moved_from_there_Å": 1.0, "in_the_perfect_film_in_r²SCAN": {"C_Q_MHz": 18.9, "η": 0.41}, "C_Q_MHz": {"r²SCAN": 13.7, "LAK": 13.9, "HSE06": 14.2}, "η": {"r²SCAN": 0.74, "LAK": 0.72, "HSE06": 0.74}}], "other_atoms_within_4_Å": {"columns": "the atom (and its neighbours), its distance from the defect in Å, C_Q in MHz in the perfect film in r²SCAN, the same here in r²SCAN, LAK and HSE06, and η here in r²SCAN", "rows": ["In 22 (5 O and 1 H, was 5 O) 2.21 277 218 214 230 0.82", "O 144 (In2Ga2, was In2Ga) 2.79 4.22 2.75 2.61 2.84 0.96", "O 143 (In3) 2.85 3.69 3.53 3.25 3.71 0.49", "O 123 (InGaZn) 2.86 5.23 4.99 4.53 5.21 0.17", "O 105 (InZn2) 2.92 -3.29 3.01 2.61 3.20 0.71", "O 162 (In2Zn) 3.24 4.09 4.14 3.74 4.32 0.51", "O 112 (In3) 3.45 3.82 3.74 3.49 3.83 0.58", "Zn 66 (4 O) 3.52 24.0 22.5 22.9 22.9 0.44", "Zn 62 (3 O) 3.82 49.9 51.3 52.1 52.0 0.47", "In 19 (5 O) 3.95 390 403 394 423 0.38"]}, "run_times": ["r²SCAN ground state, with core levels and field gradients, in VASP, 2 runs (168 to 169 atoms): 685 to 769 s each on 16 vCPUs (AMD EPYC, Intel Xeon).", "LAK ground state, with core levels and field gradients, in VASP (169 atoms): 923 s on 16 vCPUs (AMD EPYC).", "HSE06 ground state, with core levels and field gradients, in VASP (169 atoms): 3,249 s on 16 vCPUs (AMD EPYC)."]}